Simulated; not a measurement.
{"formula": "LiSbTeO6", "space_group": "P-31c", "property": "refractive index and optical absorption", "method": {"name": "r²SCAN by independent particles, moved to HSE06's gap, without excitons, local fields, phonons or spin–orbit coupling", "program": "dft", "known_error": "In our tests on 54 crystals with direct gaps over 1.2 eV, it missed the refractive index measured below the gap by 3% on average, while Abbe numbers were about a quarter too high, and absorption near the edge was often only half the measured."}, "notes": ["If p, d or f levels of Sb and Te form a band edge, spin–orbit coupling mixes them, which can brighten a weak or forbidden transition, though not one that parity forbids, and can shrink the spread between polarisations.", "The remaining notes are on the crystal's structure and ground state.", "The gap in r²SCAN is typically 20 to 30% too narrow, by our tests."], "values": {"refractive_index_at_long_wavelengths": 1.83, "electronic_permittivity": 3.35, "refractive_index_at_589_nm": 1.86, "refractive_index_at_589_nm_by_polarisation": {"across c": 1.89, "along c": 1.8}, "birefringence_at_long_wavelengths": 0.087, "birefringence_at_589_nm": 0.09, "abbe_number": 43, "onset_of_direct_absorption_at_1_per_μm_eV": 4.71, "onset_above_band_gap_eV": 0.38, "onset_of_direct_absorption_at_10_per_μm_eV": 5.63, "direct_absorption_at_589_nm_per_μm": 0, "efficiency_of_an_ideal_solar_cell_0.5_μm_thick_by_direct_absorption_percent": 0.0}, "structure": {"cell": {"a": 5.179, "c": 9.464}, "sites": [["Li", "2b", 0, 0, 0], ["Sb", "2c", "1/3", "2/3", 0.25], ["Te", "2d", "2/3", "1/3", 0.25], ["O", "12i", 0.0086, 0.3693, 0.637]], "relaxed_in": "r²SCAN", "starting_structure": "a calculated one from the Alexandria database"}, "ground_state": {"method": "r²SCAN", "program": "dft", "energy_above_hull_meV_per_atom": 0, "magnetic_order": "none"}, "notes_on_the_results": {"notes": ["Every transition is moved up by 1.18 eV, which makes the least direct gap 4.54 eV, as in HSE06. The band gap in HSE06 is 4.33 eV, and without phonons nothing is absorbed between the two.", "The transition across r²SCAN's least direct gap, at Γ, is weak: its Kane energy 2|p|²/m is 0.02 eV, as a mean over polarisations (0.03 across c and 0.00 along c). That is summed over the 2 transitions within about 0.03 eV of the lowest. The first transition at that point whose mean Kane energy is 1 eV or more lies 0.14 eV higher.", "Some polarisation reaches 1 per μm at 4.67 eV, and at 4.96 eV all of them do, a spread of 0.28 eV. By axis, it is first reached at 4.96 eV across c and 4.67 eV along c.", "Up to 12 eV, the mean ε₂, smoothed by 0.1 eV, has peaks of 2.1 at 6.4 eV and 7.0 at 10.7 eV.", "The onsets share the error of HSE06's gap. In our tests on crystals other than halides to which it gave 4 to 6 eV, HSE06 missed 14 measured band gaps by 0.4 eV on average, nearly always too narrow, and 28 edges of absorption by as much, either way."]}, "run_times": {"this_property": ["HSE06 single point with band energies (18 atoms, 32 k-points, bands at 1 k-point): 14 s on 16 vCPUs (AMD EPYC).", "r²SCAN single point with independent-particle optics (18 atoms, 75 k-points, 120 bands, k·p interpolation between the k-points): 39 s on 4 vCPUs (Intel Xeon).", "r²SCAN single point with independent-particle optics (18 atoms, 75 k-points, 1 k-point for the optics, 28 empty bands): 14 s on 4 vCPUs (AMD EPYC).", "Together these used 7.3 vCPU-minutes."]}}